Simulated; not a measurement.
{"formula": "Sc6CBi2", "space_group": "Fm-3m", "property": "orbital make-up of the electronic states", "method": {"name": "r²SCAN, with Löwdin's projections of the states", "program": "our DFT code", "known_error": "In our tests on 61 crystals, our DFT code and VASP agreed within 0.05 eV on a centre and 1 point on a share nine times in ten, but another choice of orbitals often changes a share by 10 to 60% of itself, and typically moves a centre by 0.1 eV, or by 0.3 for an early metal's d and 0.7 for a metal's p."}, "notes": ["Our DFT code projects the states on free atoms' orbitals, made orthogonal by Löwdin's method, and our own script averages over energy, so counts and shares are approximate.", "A shell's centre is the mean energy of the middle 80% of its filled states, over all its element's atoms, and its marks are the means around their 10% and 90% points. Its count includes its share of the bonds, so a formally empty shell has one too.", "Energies are from the Fermi level, and states are counted down to −17 eV. A shell may have gaps between its marks, so its centre is a mean and needn't be a level. Weight in a distant band can pull a mark far out, and the centre too.", "Densities of states are of both spins, and are converged to about 5%, except beside narrow peaks and in dips. Those at the Fermi level are averaged over about 0.1 eV, so beside a steep edge they take in its tail.", "The rest of the states lies in shells that aren't named, such as most elements' outer s, or in no orbital, as between the atoms. Most metals' empty p shells aren't projected on, so their neighbours' counts and shares take in part of that weight.", "The d shell of Sc is wide enough to take in part of the neighbours' states, so its weight in the filled states and at the Fermi level can be too high.", "These states are calculated without spin–orbit coupling, which would split Bi 6p.", "The remaining notes are on the crystal's structure and ground state.", "r²SCAN can give a metal moments that are too large, or that the real one lacks, and can choose the wrong order."], "structure": {"cell": {"a": 9.143}, "sites": [["Sc", "24e", 0.2488, 0, 0], ["C", "4a", 0, 0, 0], ["Bi", "8c", 0.25, 0.25, 0.25]], "relaxed_in": "r²SCAN", "starting_structure": "a calculated one from the Alexandria database"}, "values": {"filled_shells": {"Sc 3d": {"electrons_per_atom": 1.9, "centre_eV": -1.93, "lower_mark_eV": -5.7, "upper_mark_eV": -0.3}, "C 2p": {"electrons_per_atom": 3.5, "centre_eV": -3.2, "lower_mark_eV": -4.6, "upper_mark_eV": -2.3}, "Bi 6s": {"electrons_per_atom": 1.6, "centre_eV": -12.07, "lower_mark_eV": -12.4, "upper_mark_eV": -10.8}, "Bi 6p": {"electrons_per_atom": 3.9, "centre_eV": -3.79, "lower_mark_eV": -5.1, "upper_mark_eV": -2.7}}, "states_at_the_fermi_level_per_eV_per_atom": 0.58, "mean_states_per_eV_per_atom_in_ranges_from_the_fermi_level": {"−1.5 to 0 eV": 0.52, "−0.3 to 0 eV": 0.57, "0 to 0.3 eV": 1.04, "0 to 1.5 eV": 1.15}, "shares_at_the_fermi_level_percent": {"Sc 3d": 87, "Bi 6p": 2, "C 2p": 1, "Bi 6s": 1, "the rest": 9}, "states_at_the_fermi_level_per_eV_per_atom_of_its_element": {"Sc 3d": 0.76, "C 2p": 0.052, "Bi 6s": 0.015, "Bi 6p": 0.051}}, "ground_state": {"method": "r²SCAN", "program": "our DFT code", "energy_above_hull_meV_per_atom": 68, "magnetic_order": "ferromagnetic"}, "notes_on_the_results": {"notes": ["Within 1.5 eV of the Fermi level the density of states, per eV and atom and averaged over about 0.1 eV, is highest (1.60) at +1.45 eV. Within 1.5 eV of the Fermi level it is lowest (0.082) at the lower end of that range."]}, "run_times": {"this_property": ["Our DFT code, r²SCAN single point with density of states (9 atoms, 7×7×7 k-mesh, 13×13×13 k-mesh for the density of states, spin-polarised): 18 s on 16 vCPUs (AMD EPYC)."]}}